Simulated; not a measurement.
{"formula": "Cu3NbSe4", "space_group": "P-43m", "property": "large polarons", "method": {"name": "r²SCAN, by Fröhlich's model and Feynman's solution of it, from the band masses, the Born charges and the vibrations at Γ", "program": "dft", "known_error": "In our tests on six simple semiconductors and halides, the electrons' coupling lay within 20% of the value that follows from measurements in five (listed by Devreese, arXiv:cond-mat/0004497) and was half of it in CuCl (whose measured phonon we took from memory), and holes, edges of d or f bands and compounds of Pb, Bi or Po weren't tested."}, "notes": ["Spin–orbit coupling is left out. Where the edge is made of the p, d or f levels of Se, it can change a mass severalfold, and the other values change with the mass.", "Masses are in electron masses, at the polar phonons' energy from each band edge, and α is the Fröhlich coupling. The model leaves out short-range forces, which can trap a carrier whatever its α.", "The remaining notes are on the crystal's structure and ground state.", "r²SCAN puts Cu's and Ag's filled d levels too high, so such a compound's gap is typically 0.6 to 1.1 eV too narrow, and can close."], "structure": {"cell": {"a": 5.663}, "sites": [["Cu", "3c", 0, 0.5, 0.5], ["Nb", "1b", 0.5, 0.5, 0.5], ["Se", "4e", 0.2505, 0.2505, 0.2505]], "relaxed_in": "r²SCAN", "starting_structure": "a calculated one from the Materials Project"}, "values": {"electron_frohlich_coupling": 0.118, "electron_polaron_binding_meV": 3.9, "electron_polaron_mass_m_e": 1.1, "hole_frohlich_coupling": 0.096, "hole_polaron_binding_meV": 3.2, "hole_polaron_mass_m_e": 0.79, "mean_longitudinal_polar_phonon_meV": 33}, "ground_state": {"method": "r²SCAN", "program": "dft", "energy_above_hull_meV_per_atom": 0, "magnetic_order": "none"}, "notes_on_the_results": {"notes": ["ε∞ is 6.95 and ε₀ is 7.22, and 1/ε∞ − 1/ε₀, as a mean over directions, is 0.00539. The longitudinal polar modes that screen most lie between 18 and 40 meV.", "Electrons, at X: the conductivity mass is 1.1, and α uses ⟨√m⟩² = 1.1. Summed over the polar modes, α is 0.12, and with a mean phonon of 33 meV the length √(ħ/2mω) is 10.1 Å. The polaron is bound by 3.9 meV, and its mass is 1.1.", "Holes, at R: the conductivity mass is 0.78, and α uses ⟨√m⟩² = 0.75, over 3 bands. Summed over the polar modes, α is 0.10, and with a mean phonon of 33 meV the length √(ħ/2mω) is 12.4 Å. The polaron is bound by 3.2 meV, and its mass is 0.79. By direction and band, the masses run from about 0.48 to 2.3 or more, so one mass stands for them only roughly."]}, "run_times": {"this_property": ["r²SCAN DFPT Γ-point phonons, permittivity and Born charges with their ground state (8 atoms, 5×5×5 k-mesh, 8×8×8 k-mesh for the field's response in a reduced basis): 3.8 min on 16 vCPUs (AMD EPYC).", "r²SCAN single point with band energies, 2 runs (8 atoms, 54 k-points): 32 s (bands at 49 k-points) and 34 s (bands at 56 k-points) on 4 vCPUs (Intel Xeon).", "Together these used 65 vCPU-minutes."]}}